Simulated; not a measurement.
{"formula": "Sr5As2P6", "space_group": "C2/m", "property": "electric field gradients and quadrupole couplings", "method": {"name": "r²SCAN+rVV10", "program": "dft", "known_error": "In our tests on 74 crystals, 83 quadrupole couplings of various elements lay typically 10% from the measured ones, and within 25% four times in five, though small ones can be far off."}, "notes": ["The gradients are for atoms at rest. Vzz is the tensor's principal value of largest size. A coupling is the size of eQVzz/h, for the isotope's tabulated quadrupole moment Q (Stone, IAEA, INDC(NDS)-0833, 2021). A site's number counts its element's sites in the structure's order.", "The remaining notes are on the crystal's structure and ground state.", "The gap in r²SCAN+rVV10 is typically 20 to 30% too narrow, by our tests."], "structure": {"cell": {"a": 7.299, "b": 12.474, "c": 7.862, "beta": 107.91}, "sites": [["Sr", "2a", 0, 0, 0], ["Sr", "4g", 0, 0.3209, 0], ["Sr", "4h", 0, 0.1686, 0.5], ["As", "4i", 0.2811, 0, 0.7417], ["P", "4i", 0.4426, 0, 0.3401], ["P", "8j", 0.225, 0.3533, 0.7351]], "relaxed_in": "r²SCAN+rVV10", "starting_structure": "a calculated one, made by putting other elements into a structure from the Materials Project or the Crystallography Open Database and relaxing it with the learned potential PET-OMat"}, "values": {"sites": {"Sr1": {"Vzz_1e21_V_per_m2": 9.19, "asymmetry": 0.38, "isotope": "87Sr", "quadrupole_coupling_size_MHz": 67.7, "highest_NQR_line_MHz": 11.2}, "Sr2": {"Vzz_1e21_V_per_m2": -4.92, "asymmetry": 0.1, "isotope": "87Sr", "quadrupole_coupling_size_MHz": 36.3, "highest_NQR_line_MHz": 6.05}, "Sr3": {"Vzz_1e21_V_per_m2": 0.98, "asymmetry": 0.43, "isotope": "87Sr", "quadrupole_coupling_size_MHz": 7.22, "highest_NQR_line_MHz": 1.19}, "As": {"Vzz_1e21_V_per_m2": 30.4, "asymmetry": 0.03, "Vzz_axis": "towards a neighbouring P", "isotope": "75As", "quadrupole_coupling_size_MHz": 229, "highest_NQR_line_MHz": 114}, "P1": {"Vzz_1e21_V_per_m2": 1.59, "asymmetry": 0.13}, "P2": {"Vzz_1e21_V_per_m2": 11.4, "asymmetry": 0.16}}}, "ground_state": {"method": "r²SCAN+rVV10", "program": "dft", "energy_above_hull_meV_per_atom": 12, "magnetic_order": "none"}, "notes_on_the_results": {"notes": ["By Löwdin's projections, As's p orbital along the axis of Vzz holds 0.94 electrons, and the two across it 1.47 each on average. These counts move charge from anions to cations, so they compare only between sites with like neighbours, and to about 0.03 electron. In our tests such counts followed large changes of a gradient, but not always those of about 10%."]}, "run_times": {"this_property": ["r²SCAN+rVV10 single point with electric field gradients (13 atoms, 5×5×5 k-mesh): 9 s on 16 vCPUs (AMD EPYC).", "r²SCAN+rVV10 single point (13 atoms, 5×5×5 k-mesh): 14 s on 16 vCPUs (AMD EPYC).", "Together these used 6.1 vCPU-minutes."]}}